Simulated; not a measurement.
{"fragment": "CHCHCH", "formula": "C3H3", "face": "NiAl(100)", "about": "Part of a network of reactions for the thermal atomic layer deposition of NiAl on itself. The slab was cut from the crystal at rev-vdW-DF2's lattice (a = 2.881 Å), and is 8.6 Å thick, with its lowest 57% of atoms held and Al outermost. In rev-vdW-DF2 its surface energy is 26% above that of the lowest face that was tried, (110), at chemical potentials midway between those of the film's equilibria with its two neighbouring solids. In rev-vdW-DF2's tests of this slab with Cl, CO and an adatom, a finer k-mesh than the energies' moved an energy of adsorption by up to 0.02 eV (1.4%), a wider cell (where the site was the same) by 0.007 eV (0.4%), and more held layers by 0.03 eV (1.9%), where the percentages are of those energies' mean size.", "method": "Plane-wave PAW DFT. rev-vdW-DF2 made the structures and vibrations, from starts that learned potentials proposed, and r²SCAN+rVV10, optB88-vdW and RPBE are single points on those structures. optB88-vdW is close kin to rev-vdW-DF2, so their agreement shows little, and RPBE has no dispersion, so it binds large fragments too weakly. A star marks what is adsorbed. Each fragment is alone in its cell on a clean face, where a film that grows is crowded and rough. Energies are electronic, with no zero-point energy unless they say so. The slab is Al48Ni36, with its lowest 48 atoms held, in a cell of 1.00 nm² by 25 Å, with a dipole correction. Its k-mesh is 2×2 shifted for structures and 3×3 shifted for energies, which are extrapolated from a Gaussian smearing of 0.2 eV. Each energy had a search for lower electronic states. rev-vdW-DF2's also tested for a magnet, and the other methods have spin only where it found one. Free molecules and solids were relaxed in rev-vdW-DF2 too, in cells and meshes of their own, and each method has one cutoff for them and the slab. Atoms count as bonded within 1.22 times the sum of their covalent radii plus 0.1 Å, and hollows of different stacking aren't told apart. Wavenumbers are with the slab held still, so by the reduced mass the stretch of a bond to one of its atoms is too low, by up to about half where that atom is much the lighter.", "search": "The learned potential PET-MAD relaxed 112 starts, which were made by docking it at random sites. It then tried 64 changes to the lowest. Another learned potential relaxed 144 more starts. DFT relaxed 2 of the proposed structures.", "known_errors": ["Against 9 binding energies of H, O and small molecules on Ru, Rh and Ir, derived from measurements, the mean absolute error was 0.33 eV (29% of the mean size) in rev-vdW-DF2, 0.49 (43%) in r²SCAN+rVV10, 0.33 (29%) in optB88-vdW and 0.29 (25%) in RPBE. In rev-vdW-DF2, all of them were too strong. RPBE's error is mostly that of NH₃ and two alkanes, which it binds too weakly or not at all. In rev-vdW-DF2, 7 differences between them of over 0.2 eV (0.61 on average) were 25% off, and 100% had the right sign. So rev-vdW-DF2 missed our pass mark (0.2 eV and 25%, with differences under 50% off and 85% right in sign). Trends between faces are barely tested. No measured case had a halogen, a precursor or a large ligand, or was on Mo or a compound.", "A random 75 early fragments were searched again, about three times as hard and from another seed. In rev-vdW-DF2 that found a state over 0.1 eV lower (3% of a mean formation energy) in 6 of them, by at most 0.8 eV. The larger ones among them had had about 50 to 65 starts on PET-MAD, where later ones have 112."], "first_starts_that_became_something_else_on_PET-MAD": {"CHCCH* + H*": 8, "cyclo[CHCHCH]*": 3}, "formation_energy_eV": {"reaction": "3 CH4(g) → CHCHCH* + 4.5 H2(g)", "rev-vdW-DF2": 1.73, "r²SCAN+rVV10": 2.0, "optB88-vdW": 1.6, "RPBE": 2.62, "range": "1.02 eV, 51% of their mean size (0.40 eV without RPBE)", "signs": "agree"}, "in_rev-vdW-DF2": {"bonded": "C to 2 Al (×2)", "bonds_to_the_slab_Å": {"C1–Al(s)": [2.06, 2.08], "C5–Al(s)": [2.06, 2.08]}, "own_bonds_Å": {"C1–H2": 1.1, "C1–C3": 1.42, "C3–H4": 1.1, "C3–C5": 1.42, "C5–H6": 1.1}, "bader_charge_e": -2.25, "bader_charges_e": {"C1": -1.12, "H2": 0.0, "C3": -0.03, "H4": 0.03, "C5": -1.13, "H6": 0.0}, "work_function_eV": {"clean": 4.22, "with_it": 3.94}, "largest_move_of_a_slab_atom_Å": 0.2, "wavenumbers_cm-1": "103 206 276 320 384 443 652 797 817 975 1010 1107 1208 1270 1388 2943 2983 2989", "poses_and_their_eV_above_it_on_the_structures_mesh": [["C to 2 Al (×2)", 0.0], ["C to 2 Al (×2); C to 1 Al", 1.09]], "structure_Å": "C1 0.00 0.00 1.63; H2 0.68 -0.49 2.33; C3 -1.08 0.67 2.25; H4 -1.13 0.60 3.35; C5 -2.12 1.41 1.63; H6 -2.83 1.85 2.33; Al(s) 0.91 0.98 0.06; Al(s) -0.56 -1.23 0.05; Al(s) -1.56 2.63 0.06; Al(s) -3.03 0.42 0.05"}, "run_times": ["a search for a fragment's poses with the learned potential PET-MAD (90 atoms): 437 s on 16 vCPUs (AMD EPYC).", "relaxations with a learned potential, and not DFT (90 atoms): 14 s on one shared H100.", "rev-vdW-DF2 relaxation of a slab, 3 runs (84 to 90 atoms): 53 to 160 s each on 16 vCPUs (AMD EPYC, Intel Xeon).", "rev-vdW-DF2 single point on a slab, with a search for lower electronic states, 3 runs (84 to 90 atoms): 25 to 516 s each on 16 vCPUs (AMD EPYC, Intel Xeon).", "r²SCAN+rVV10 single point on a slab, with a search for lower electronic states, 2 runs (84 to 90 atoms): 214 to 228 s each on 16 vCPUs (Intel Xeon).", "optB88-vdW single point on a slab, with a search for lower electronic states, 2 runs (84 to 90 atoms): 37 to 66 s each on 16 vCPUs (AMD EPYC, Intel Xeon).", "RPBE single point on a slab, with a search for lower electronic states, 2 runs (84 to 90 atoms): 54 to 58 s each on 16 vCPUs (Intel Xeon).", "rev-vdW-DF2 force constants of an adsorbate by finite differences in the DFT code (90 atoms): 465 s on 16 vCPUs (AMD EPYC)."]}